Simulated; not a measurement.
{"formula": "CoAs2O6", "space_group": "P-31m", "property": "lattice thermal conductivity", "of": {"temperature_K": 600}, "method": {"name": "the phonons' Boltzmann equation with three-phonon, four-phonon and isotope scattering but none by spins, and wave-like tunnelling between branches, on forces from r²SCAN+U", "program": "The DFT code, phono3py 4.13 and FourPhonon 1.3, with our own scripts for the force constants", "known_error": "In our test of r²SCAN near 300 K on 44 crystals that are bonded in three dimensions, it lay typically 13% above single crystals' measured values and 50% above polycrystals', and one in ten was off by a factor of 2. None of those was a metal or a magnet, or held hydrogen."}, "notes": ["The crystal is taken as perfectly ordered, and any mixing of its elements on one kind of site, as in a solid solution, would usually lower the conductivity, and greatly if their masses differ widely.", "The conductivity is a mean over directions, for the perfect lattice as it is at 0 K, whether or not that survives to this temperature.", "The force constants were fitted to the forces in 52 randomly displaced supercells, with Born charges found by perturbation theory with PBEsol+U, on the crystal as relaxed in that, with a U of 3.32 eV on Co.", "The forces are those of the antiferromagnetic state that was calculated, at 0 K. Heat that the spins carry is left out, and so is their scattering of phonons. That scattering would lower the lattice's part, above all where the spins are disordered. In our test at 300 K, MnF₂, MnO and MnTe, and NiO and Fe₂O₃ with a U, came out at 0.7 to 1.4 times their measured conductivities, but Cr₂O₃ at 3.4 times.", "The strongest bonds set the cubic forces' share, which says little of a loosely held atom.", "The carriers' medians are weighted by the heat that each mode carries, and that of the free path needn't be the product of the other two. These medians follow whichever modes still carry the heat, so more scattering can raise them.", "Branches are counted from the lowest at each wavevector.", "The phonons' mesh has 1,331 wavevectors, and a listed mode's share of the heat is that of all its equivalent wavevectors together. The modes nearest Γ also stand for the longer waves that the mesh misses, so their shares, and those of the lowest frequencies, depend on the mesh.", "Tunnelling between branches is in the conductivity, and is left out of the shares of the heat and of the medians.", "The grains' walls are taken to scatter every phonon. The values by axis within one grain have the bulk crystal's tunnelling.", "The heat capacity and the diffusivity too are the vibrations' alone.", "Wavevectors q are in the reciprocal axes of the conventional cell.", "The remaining notes are on the crystal's structure and ground state.", "In our tests on oxides, the gap in r²SCAN with a U missed measured ones by 0.5 eV on average, and was about as often too wide as too narrow.", "r²SCAN+U can choose the wrong magnetic order, or give one to a crystal that really has none."], "structure": {"cell": {"a": 4.789, "c": 4.503}, "sites": [["Co", "1a", 0, 0, 0], ["As", "2d", "1/3", "2/3", 0.5], ["O", "6k", 0.3638, 0, 0.276]], "relaxed_in": "r²SCAN+U (U = 2.3 eV on Co)", "starting_structure": "a calculated one from the Materials Project"}, "values": {"conductivity_W_per_m_K": 9.0, "conductivity_by_axis_W_per_m_K": {"a": 11, "b": 11, "c": 5.7}, "isotopically_pure_conductivity_W_per_m_K": 9.0, "conductivity_in_100_nm_grains_W_per_m_K": 6.8, "conductivity_by_axis_within_one_100_nm_grain_W_per_m_K": {"a": 8.2, "b": 8.2, "c": 4.2}, "frequency_below_which_heat_is_carried_in_100_nm_grains_cm-1": {"50%": 122, "90%": 405}, "percent_of_heat_by_the_lowest_three_branches_in_100_nm_grains": 68, "lattice_thermal_diffusivity_mm2_per_s": 2.4, "isochoric_heat_capacity_MJ_per_m3_K": 3.74, "heat_carriers": {"median_free_path_nm": 18, "median_speed_km_per_s": 3.8, "median_lifetime_ps": 4.8, "percent_of_heat_capacity_that_carries_half_the_heat": 1.5}, "frequency_below_which_heat_is_carried_cm-1": {"50%": 107, "90%": 367}, "percent_of_heat_by_frequency_cm-1": {"0 to 50": 11, "50 to 100": 34, "100 to 150": 26, "150 to 200": 7, "200 to 250": 6, "250 to 300": 4, "300 to 350": 2, "350 to 400": 3, "400 to 450": 2, "450 to 500": 1, "over 500": 5}, "percent_of_heat_by_branch": {"1": 18, "2": 29, "3": 29, "4": 1, "5": 1, "6": 1, "7 to 27": 22}, "modes_that_carry_the_most_heat": [{"branch": 3, "at": "q = (1/11, 0, 0)", "equivalent_wavevectors": 6, "frequency_cm-1": 60, "speed_km_per_s": 8.1, "lifetime_ps": 24, "percent_of_heat": 6.9}, {"branch": 3, "at": "q = (1/11, 0, 1/11)", "equivalent_wavevectors": 12, "frequency_cm-1": 68, "speed_km_per_s": 7.3, "lifetime_ps": 12, "percent_of_heat": 4.7}, {"branch": 2, "at": "q = (1/11, 0, 1/11)", "equivalent_wavevectors": 12, "frequency_cm-1": 41, "speed_km_per_s": 4.1, "lifetime_ps": 29, "percent_of_heat": 3.6}, {"branch": 2, "at": "q = (1/11, 0, 0)", "equivalent_wavevectors": 6, "frequency_cm-1": 32, "speed_km_per_s": 4.3, "lifetime_ps": 28, "percent_of_heat": 2.3}, {"branch": 3, "at": "q = (0, 0, 1/11)", "equivalent_wavevectors": 2, "frequency_cm-1": 41, "speed_km_per_s": 5.9, "lifetime_ps": 42, "percent_of_heat": 2.2}, {"branch": 2, "at": "q = (1/11, 0, 2/11)", "equivalent_wavevectors": 12, "frequency_cm-1": 62, "speed_km_per_s": 4.0, "lifetime_ps": 17, "percent_of_heat": 1.6}, {"branch": 3, "at": "q = (1/11, 1/11, 0)", "equivalent_wavevectors": 6, "frequency_cm-1": 103, "speed_km_per_s": 7.8, "lifetime_ps": 7.8, "percent_of_heat": 1.6}, {"branch": 3, "at": "q = (2/11, 0, 1/11)", "equivalent_wavevectors": 12, "frequency_cm-1": 122, "speed_km_per_s": 7.3, "lifetime_ps": 4.7, "percent_of_heat": 1.4}], "heat_capacity_weighted_anharmonic_linewidth_percent_of_frequency": 2.0, "cubic_forces_at_classical_thermal_displacements_percent_of_harmonic": 14, "four_phonon_percent_of_heat_carrying_phonons_scattering": 9, "tunnelling_percent_of_conductivity": 5}, "ground_state": {"method": "r²SCAN+U", "program": "dft", "energy_above_hull_meV_per_atom": 0, "magnetic_order": "antiferromagnetic"}, "notes_on_the_results": {"notes": ["The conductivity would be 10% higher without four-phonon scattering, and 1% higher in the relaxation-time approximation.", "Our own correction for the longest sound waves, which phono3py's mesh samples poorly, gives 9% of the conductivity.", "Tunnelling isn't calculated again for the mean values without four-phonon scattering, with one isotope of each element and in grains, but is held at 0.42 W/(m K).", "By the fitted force constants, the lowest optical mode at Γ is 179 cm⁻¹, moving the atoms mostly along c, with 76% of its kinetic energy on Co and 18% on O; and the lowest mode of the waves that double the cell, at A, is 91 cm⁻¹, moving the atoms mostly perpendicular to c, with 64% of its kinetic energy on As and 36% on O.", "A separate calculation of its harmonic spectrum, by frozen waves, found no imaginary mode at its own wavevectors."]}, "run_times": {"this_property": ["Drawing of randomly displaced supercells: 2 s on 4 vCPUs (AMD EPYC).", "r²SCAN+U single point, 56 runs (spin-polarised): from 18 s (54 atoms, 6 k-points) to 75 s (90 atoms, 6 k-points) on 16 vCPUs (AMD EPYC), summing to 36 min.", "PBEsol+U single point, 5 runs (18 atoms, spin-polarised): from 7 s (48 k-points, light settings) to 19 s (320 k-points) on 4 vCPUs (AMD EPYC), summing to 55 s.", "PBEsol+U search for the lowest filling of the orbitals, 2 runs (18 atoms, 18 k-points, spin-polarised, light settings): 4 to 13 s each on 4 vCPUs (AMD EPYC).", "PBEsol+U relaxation (18 atoms, 75 k-points, spin-polarised, 6 steps): 18 s on 4 vCPUs (AMD EPYC).", "PBEsol+U single point with band energies, 2 runs (18 atoms, 320 k-points, spin-polarised): 9 s (bands at 21 k-points) and 11 s (bands at 68 k-points) on 16 vCPUs (AMD EPYC).", "PBEsol+U DFPT permittivity and Born charges with their ground state (18 atoms, 108 k-points, 144-point k-mesh for the field's response in a reduced basis, spin-polarised): 2.2 min on 16 vCPUs (AMD EPYC).", "phono3py and FourPhonon, phonon Boltzmann transport with three-phonon scattering and randomly sampled four-phonon processes, after a fit of force constants to given forces (9 atoms, 1,331 three-phonon q-points): 3.6 min on 16 vCPUs (Intel Xeon).", "Together these used 11 vCPU-hours."]}}